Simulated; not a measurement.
{"formula": "Ho2ZrS5", "space_group": "Pnma", "property": "elastic stiffness", "method": {"name": "r²SCAN, from the stresses under strains of about 1% with the atoms relaxed, at 0 K", "program": "our DFT code", "known_error": "In our tests of r²SCAN on semiconductors and insulators without moments, the bulk modulus was typically 6% from the measured one (167 crystals), and the shear modulus 4%, mostly too high (57)."}, "notes": ["The constants are the independent ones, in Voigt's notation, with x along a and y in the plane of a and b.", "The first three moduli are a polycrystal's, as Hill's means of Reuss's and Voigt's bounds, and they give the sound speeds and the Debye temperature. The hydrostatic bulk modulus is a single crystal's, in the limit of zero pressure. The minimum conductivity is Cahill's estimate of what vibrations alone would carry in the same solid fully disordered, at high temperature, and isn't the crystal's.", "An elastically stable crystal can still have unstable vibrations.", "With 4f held in the core, any softening from those electrons' order or their response to a strain is left out. In our tests on 19 such crystals of trivalent lanthanides, eight of them elements, the bulk modulus was typically 4% from the measured one.", "The remaining notes are on the crystal's structure and ground state.", "Ho is calculated as trivalent, with its 4f electrons held in the core, so their moment and levels are left out. Its PAW file is pslibrary's, regenerated with an added f projector that was set by agreement with VASP.", "The gap in r²SCAN is typically 20 to 30% too narrow, by our tests."], "structure": {"cell": {"a": 11.565, "b": 7.702, "c": 7.233}, "sites": [["Ho", "8d", 0.1794, 0.0028, 0.0189], ["Zr", "4c", 0.4943, 0.25, 0.078], ["S", "4c", 0.2086, 0.25, 0.3068], ["S", "4c", 0.3184, 0.25, 0.8291], ["S", "4c", 0.4974, 0.25, 0.4502], ["S", "8d", 0.0962, 0.0369, 0.6596]], "relaxed_in": "r²SCAN", "starting_structure": "a calculated one from the Materials Project"}, "values": {"bulk_modulus_GPa": 92.7, "shear_modulus_GPa": 49.4, "young_modulus_GPa": 126, "poisson_ratio": 0.27, "elastically_stable": true, "elastic_constants_GPa": {"C11": 134, "C12": 69.7, "C13": 58.6, "C22": 175, "C23": 58.5, "C33": 157, "C44": 52.6, "C55": 54.3, "C66": 49.3}, "density_g_per_cm3": 5.99, "hydrostatic_bulk_modulus_GPa": 92.2, "bulk_modulus_bounds_GPa": [92.2, 93.3], "shear_modulus_bounds_GPa": [49.0, 49.8], "universal_anisotropy_index": 0.1, "bulk_over_shear_modulus": 1.88, "young_moduli_along_x_y_z_GPa": [97.4, 133, 125], "linear_compressibilities_along_x_y_z_per_TPa": [4.42, 2.71, 3.72], "longitudinal_sound_speed_km_per_s": 5.14, "transverse_sound_speed_km_per_s": 2.87, "mean_sound_speed_km_per_s": 3.2, "debye_temperature_K": 350, "minimum_lattice_thermal_conductivity_W_per_m_K": 0.82}, "ground_state": {"method": "r²SCAN", "program": "our DFT code", "energy_above_hull_meV_per_atom": 0, "magnetic_order_without_4f_moments": "none"}, "run_times": {"this_property": ["Our DFT code, r²SCAN relaxation in a fixed cell for the elastic constants, 7 runs (32 atoms, 36 k-points): from 26 s (2 steps) to 77 s (5 steps) on 16 vCPUs, summing to 4.9 min."]}}